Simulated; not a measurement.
{"formula": "Ba2Sr2In3", "space_group": "R-3m", "property": "magnetic moments under pressure", "method": {"name": "r²SCAN, from cells of slightly less and more volume with the shape and atoms relaxed, at 0 K", "program": "dft", "known_error": "In our tests of r²SCAN on three strongly magnetic metals, the net moment's fall with pressure was within 12% of the measured one in two of them, but three times too small in YFe₂, and in 29 crystals whose d ln m/d ln V was 1 or more, another meta-GGA found no magnetic order in half, and typically differed by a factor of two in the rest."}, "caution": "The crystal's structure or ground state is in some doubt; see the notes after the results.", "values": {"log_moment_slope_with_log_volume": 0.85, "hydrostatic_bulk_modulus_GPa": 19.7}, "structure": {"cell": {"a": 5.802, "c": 29.411}, "sites": [["Ba", "6c", 0, 0, 0.1244], ["Sr", "6c", 0, 0, 0.373], ["In", "3a", 0, 0, 0], ["In", "6c", 0, 0, 0.2549]], "relaxed_in": "r²SCAN", "starting_structure": "a calculated one from the Alexandria database"}, "ground_state": {"method": "r²SCAN", "program": "dft", "energy_above_hull_meV_per_atom": 49, "magnetic_order": "ferrimagnetic"}, "notes_on_the_results": {"notes": ["With 2% less and more volume (steps of 0.02 in ln V), and the shape and atoms relaxed, in the same magnetic order, the pressure changes by +0.41 and −0.38 GPa, which is a bulk modulus of 19.7 GPa. Each 1% of volume changes a by 0.30% and c by 0.41%.", "The integral of the spin density's size, which is 0.31 μB per atom, changes by −1.74% when squeezed and by +1.66% when stretched, so d ln m/d ln V is 0.85. The net moment changes by −0.005 and +0.004 μB per formula unit.", "The remaining notes are on the crystal's structure and ground state.", "Only some starts reach its moments, and DFT often gives such a metal moments that the real one lacks, so this one's may not be real."]}, "run_times": {"this_property": ["r²SCAN relaxation in a fixed cell, 5 runs (7 atoms, 392 k-points, spin-polarised): from 15 s (1 step) to 27 s (3 steps) on 16 vCPUs (AMD EPYC), summing to 1.8 min."]}}